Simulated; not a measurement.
{"formula": "BaFe2Se4", "space_group": "I4/m", "property": "shifts of the vibrations at Γ with pressure", "method": {"name": "harmonic modes at Γ, from force constants by displacements in r²SCAN, in cells with 2% less and more volume, with the shape and atoms relaxed, in the same magnetic order", "program": "The DFT code, with our own scripts for the modes and their slopes", "known_error": "We haven't tested a magnet's slopes against measurement, but in 14 insulators without moments, half of 62 measured slopes, all under 10 cm⁻¹ per GPa, were met within 0.4."}, "notes": ["A Grüneisen parameter is −d ln ν/d ln V, and a slope is that times the frequency over the bulk modulus, both at zero pressure and 0 K.", "A line whose frequency is imaginary or zero is given no shift.", "In our tests, two codes' Grüneisen parameters differed by up to 0.15 for lines above 170 cm⁻¹, and mostly by up to 0.4 for those from 90 to 150, and none under 90 was compared. For a line near 90 cm⁻¹ that pressure softens fast, they were −5.9 and −4.4.", "Polar modes are taken at their transverse frequencies.", "A negative frequency is an imaginary one.", "The remaining notes are on the crystal's structure and ground state.", "A real form can lie above another if it is made at high pressure or temperature. DFT can also misrank two forms, as r²SCAN puts rutile above anatase, and hcp Co above bcc.", "r²SCAN can choose the wrong magnetic order, or give one to a crystal that really has none."], "caution": "Some of these results are doubtful; see the notes after them.", "values": {"highest_mode_slope_cm-1_per_GPa": 8.2, "highest_mode_gruneisen_parameter": 0.72, "least_gruneisen_parameter_of_modes_from_50_cm-1": 0.1, "modes": [{"frequency_cm-1": -26, "symmetry": "Au", "allowed_in": "infrared", "gruneisen_parameter": null, "slope_cm-1_per_GPa": null, "kinetic_energy_and_motion": "Ba 76%, Se 18%"}, {"frequency_cm-1": 61, "symmetry": "Eu", "allowed_in": "infrared", "gruneisen_parameter": 2.2, "slope_cm-1_per_GPa": 4.9, "kinetic_energy_and_motion": "Ba 68%, Se 21%"}, {"frequency_cm-1": 76, "symmetry": "Ag", "allowed_in": "Raman", "gruneisen_parameter": 1.6, "slope_cm-1_per_GPa": 4.5, "kinetic_energy_and_motion": "Se 100%"}, {"frequency_cm-1": 95, "symmetry": "Eg", "allowed_in": "Raman", "gruneisen_parameter": 0.1, "slope_cm-1_per_GPa": 0.4, "kinetic_energy_and_motion": "Se 68%, Fe 32%"}, {"frequency_cm-1": 108, "symmetry": "Bg", "allowed_in": "Raman", "gruneisen_parameter": 0.7, "slope_cm-1_per_GPa": 2.6, "kinetic_energy_and_motion": "Se 100%"}, {"frequency_cm-1": 111, "symmetry": "Eu", "allowed_in": "infrared", "gruneisen_parameter": 0.9, "slope_cm-1_per_GPa": 3.8, "kinetic_energy_and_motion": "Se 87%"}, {"frequency_cm-1": 157, "symmetry": "Bg", "allowed_in": "Raman", "gruneisen_parameter": 0.6, "slope_cm-1_per_GPa": 3.6, "kinetic_energy_and_motion": "Se 78%, Fe 22%"}, {"frequency_cm-1": 161, "symmetry": "Bu", "allowed_in": "neither Raman nor infrared", "gruneisen_parameter": 0.2, "slope_cm-1_per_GPa": 1.4, "kinetic_energy_and_motion": "Se 100%"}, {"frequency_cm-1": 217, "symmetry": "Ag", "allowed_in": "Raman", "gruneisen_parameter": 0.37, "slope_cm-1_per_GPa": 2.9, "kinetic_energy_and_motion": "Se 100%; stretches Fe–Se"}, {"frequency_cm-1": 233, "symmetry": "Eg", "allowed_in": "Raman", "gruneisen_parameter": 0.66, "slope_cm-1_per_GPa": 5.7, "kinetic_energy_and_motion": "Fe 68%, Se 32%; stretches Fe–Se"}, {"frequency_cm-1": 247, "symmetry": "Au", "allowed_in": "infrared", "gruneisen_parameter": 0.39, "slope_cm-1_per_GPa": 3.6, "kinetic_energy_and_motion": "Fe 74%, Se 26%; stretches Fe–Se"}, {"frequency_cm-1": 289, "symmetry": "Eu", "allowed_in": "infrared", "gruneisen_parameter": 0.46, "slope_cm-1_per_GPa": 4.9, "kinetic_energy_and_motion": "Fe 65%, Se 35%; stretches Fe–Se"}, {"frequency_cm-1": 310, "symmetry": "Bg", "allowed_in": "Raman", "gruneisen_parameter": 0.72, "slope_cm-1_per_GPa": 8.2, "kinetic_energy_and_motion": "Fe 78%, Se 22%; stretches Fe–Se"}], "bulk_modulus_GPa": 27, "percent_change_of_axes_for_1_percent_of_volume": {"a": 0.34, "c": 0.32}}, "structure": {"cell": {"a": 8.091, "c": 5.58}, "sites": [["Ba", "2a", 0, 0, 0], ["Fe", "4d", 0, 0.5, 0.25], ["Se", "8h", 0.1987, 0.3761, 0]], "relaxed_in": "r²SCAN", "starting_structure": "a calculated one from the Materials Project"}, "ground_state": {"method": "r²SCAN", "program": "dft", "energy_above_hull_meV_per_atom": 14, "magnetic_order": "antiferromagnetic"}, "notes_on_the_results": {"notes": ["The lowest frequency is too near zero to tell whether the crystal would distort, since for such a vibration a real one under 26 cm⁻¹ can't be told from an imaginary one.", "Its harmonic spectrum, by frozen waves, has a mode of 26i cm⁻¹ at Γ, so the crystal may distort at 0 K, and all of this is for the undistorted structure.", "The remaining notes are on the crystal's structure and ground state.", "The crystal lies 14 meV per atom above another structure of this formula, one from our own calculations in space group Cccm.", "Without a U, the gap in r²SCAN of a compound with moments on an open d shell can be several times too narrow."]}, "run_times": {"this_property": ["r²SCAN relaxation in a fixed cell, 5 runs (7 atoms, 256 k-points, spin-polarised): from 17 s (3 steps) to 23 s (4 steps) on 16 vCPUs (AMD EPYC), summing to 97 s.", "r²SCAN finite-difference Γ-point phonons with their ground state, 4 runs (7 atoms, spin-polarised): from 3.6 min to 8.6 min (both of those: 500 k-points) on 16 vCPUs, summing to 24 min.", "Together these used 6.9 vCPU-hours."]}}